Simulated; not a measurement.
{"title": "Selective deposition: Ru(tmm)(CO)₃ [tricarbonyl(trimethylenemethane)ruthenium] on a layer of the inhibitor BuSH [butanethiol] on bare CoSi₂(111), ending in a Si–Co–Si trilayer", "layer": {"each_molecule_binds_by": "BuSH → C₄H₉S* + H*", "molecules_in_the_full_cell": 4, "molecules_per_nm2": 3.6, "note": "The layer is taken as given here, whether or not it would form and last at a process's temperature."}, "notation": "A star marks what is bound to the surface, and an inhibitor's group is written as its formula in square brackets.", "series": [{"series": "Selective deposition: Ru(tmm)(CO)₃ [tricarbonyl(trimethylenemethane)ruthenium] on a layer of BuSH [butanethiol] on each surface", "what_changes": "the surface"}, {"series": "Selective deposition: each precursor on a layer of BuSH [butanethiol] on bare CoSi₂(111), ending in a Si–Co–Si trilayer", "what_changes": "the precursor"}, {"series": "Selective deposition: Ru(tmm)(CO)₃ [tricarbonyl(trimethylenemethane)ruthenium] on a layer of each inhibitor on bare CoSi₂(111), ending in a Si–Co–Si trilayer", "what_changes": "the inhibitor"}], "method": {"slab": "The slab was cut from the bulk crystal, with 3 Si–Co–Si trilayers. The lowest is held at the bulk's places. Learned potentials proposed the layer's packing. For this record DFT relaxed all but the 27 held atoms of the slab's 141 (Co₂₇Si₅₄C₁₆H₄₀S₄), in a periodic cell of 11.26 by 11.26 Å at 120° (1.10 nm²) that is 30 Å high. Those atoms and that height are the full layer's.", "dft": "Plane-wave PAW DFT, with a cutoff of 540 eV (around which the plane waves fade out), a 3×3 mesh of k-points shifted from Γ by 0.5 and 0.5 of a step, Gaussian smearing of 0.2 eV and a dipole correction. Each gas is one molecule in a box, at the same cutoff. Structures were converged on r²SCAN+rVV10's own forces, to 0.05 eV/Å, or at worst 0.1, unless a doubt says otherwise, by our optimiser, in which a learned potential only chooses the next point. Each energy is then a single point with a search for lower electronic states, magnetic ones included. The values in optB88-vdW and rev-vdW-DF2 are such single points on r²SCAN+rVV10's structures, and not those methods' own minima or saddles.", "search": "The structures were proposed by the potential PET-MAD (PET-MAD-S 1.6, learned from r²SCAN without spin), with D3(BJ) added. For binding, the whole precursor was dropped on the layer from up to 32 starts, and the lowest were briefly annealed with the layer. A reaction's own start counts as bound too, unless the potential's way in to it has a hump that would hinder it. A lower start behind such a hump is noted, or listed as a reaction if it binds by over 1.8 eV. Each search's energies count from the lowest, in DFT, of a few forms of the layer alone, among them any lower one that it had itself made. These reactions were searched, unless a note says otherwise: the sort that is fastest on the clean face and up to two others, at the roomiest places that the layer leaves, and the likeliest of a few sorts of attack on the inhibitor. For each, the precursor was lowered into the layer from up to 32 starts, held with its bonds half made, and annealed. The lowest structures were climbed to saddles, or scanned along those bonds. Where the top was low, the precursor was also drawn back out by stages, to look for a higher point on its way in. DFT then converged the best path's top and its products, but didn't follow the path between them. A saddle has a negative curvature in DFT along the reacting bonds, and may have soft unstable motions besides. Where none was reached, the top is a structure that springs held, without the springs' energy, which can lie above or below the true saddle. Where the way in has a top too, the values are for the one whose free energy at 500 K is estimated to be higher, and each rate takes whichever is higher by its own method and temperature. A second learned potential also annealed some of the best structures, and its structure is used where DFT found that clearly lower. Where that had lowered a saddle much, its products were also relaxed from there, and are given if they're clearly lower. A lower pose or path, or another reaction altogether, may exist.", "states": "All of these are r²SCAN+rVV10's, unless a key names another method. An atom's number is its place in the cell, and a bonded neighbour is any atom within about 1.3 times the sum of the covalent radii, which at a saddle can be a mere contact. Energies count from the surface before the step, with any arriving gas far away. The dipole is the whole cell's, and is positive where its positive end is on top. The room above a site is the mean distance to the inhibitors' nearest heavy atom from points 1.5, 3 and 4.5 Å above it, each counted up to 6 Å. Positions are those of the precursor and the atoms that hold it, with the vacuum along +z.", "rates": "Rates are by transition-state theory, from each named method's energies on r²SCAN+rVV10's structures, with a value for each temperature. The spread is the range of the methods' logarithms. rev-vdW-DF2 and optB88-vdW are close kin, so their agreement shows little. Gases are ideal, with their translation, rigid rotation, symmetry number and spin. Estimated vibrations come from a rule of ours, which turns a gas's rigid motions into soft vibrations and is fitted to calculated ones, so their prefactors are only typical ones. On 919 calculated states, most of them outside that fit, it misses the free energy's thermal part by 12% on average (about 13-fold in a rate at 280 °C), and by far more with bulky ligands, so it's shifted to match a like calculated state where there is one. For a bulky precursor that is bonded or reacting on an insulator's layer, that shift instead comes from fits of ours to how tightly its structure is held, made on about 4,000 calculated states. With each face left out in turn, they miss those states' thermal part by 5% on average (about threefold in a rate at 250 °C). They're less sure in the most crowded states, and at a top that is no saddle. On a conductor's layer the same fits are used, and are less sure, since they were made on insulators. They're corrected there by half of their mean miss on the clean face, for that precursor or else for others. Every site is taken to cover 0.2 nm², to match the calculated one, to ignore its neighbours and to trap each molecule that strikes it while it's empty. Desorption follows from that by detailed balance. “At once” marks a constant over kT/h, about 10¹³ s⁻¹, where this theory fails and no spread is given. A reaction's rate is how fast an unreacted site is converted for good, if that were its only reaction. A product can fall back until its by-product leaves, or until a further step uses it up, which is assumed to take a second. Only the time that a site spends unreacted is counted, so a rate can exceed that step's. The rate includes the wait for a molecule, so it can't exceed the collisions, and methods that all reach that limit may still differ on the barrier. Tunnelling, other conformers and a weakly bound molecule's free gliding are left out, so the spread isn't the whole error. These are single steps on an ideal face, and not rates of growth."}, "known_errors": ["This method's transition states missed our check against measurements: r²SCAN+rVV10 put 18 of 19, mostly of small molecules on silicon and metals, lower against the gas than experiments do, and was off by 0.38 eV on average (76% of their mean size, or 3.7 decades in a rate at 250 °C), and rev-vdW-DF2 by 0.30 eV (59%). A second check judged r²SCAN+rVV10's mean errors by pass marks that we fixed beforehand. Its measurements are mostly of small molecules, and its desorptions mostly of weakly bound ones, near 200 K. The 55 free-energy barriers to desorption from metals were 22% off, mostly too high, which passes, but is no better than guessing one value for all (rev-vdW-DF2 was 30% off, mostly too low, and misses). Without Au and Ag r²SCAN+rVV10's error is 32%, which would miss. The 31 on bare oxides and graphite were 18% off, which passes (rev-vdW-DF2 was 29% off, and misses). The 20 prefactors of desorption were 1.5 decades off, mostly too high, which only just passes, but is no better than guessing one value for all. The 16 free-energy barriers to a first reaction on metals were 26% off, mostly too low, which misses (rev-vdW-DF2 was 26% off, mostly too low, and misses). The 14 free-energy barriers to a layer's decomposition on metals were 51% off, mostly too high, which misses, and is no better than guessing one value for all (rev-vdW-DF2 was 50% off, and misses). The worst was four times too high, in a perfect layer that left its fragments no free site, and 3 more layers gave no value. The 10 chances that a precursor reacts at a collision were 4.2 decades off, too high in 8, which misses, and is no better than guessing one value for all (rev-vdW-DF2 was 4.0 decades off, too high in 8, and misses). About half of those references are our estimates from the dose that saturates a face, whereas the calculation is for its best site. The 12 chances that H₂ or CH₄ reacts at a collision with a metal were 1.6 decades off, too high in 12, which passes (rev-vdW-DF2 was 1.0 decades off, too high in 10, and passes). The 43 full layers' densities were 27% off, which misses. On metals the outcome was right for 42 of 43 molecules that react on heating, and 18 of 27 that leave whole, which misses. Another 5 of its slowest cases hadn't ended. No rate was checked for a precursor of Mo, Ru or Hf, on a native oxide, or for any precursor on a layer.", "The layer is one packing in a small periodic cell, on an ideal slab, and a missing molecule repeats in every cell. A real layer has a range of gaps, and boundaries and dirt, and can spread aside to make room. A co-reactant can also change it, as by hydrolysing a silane's remaining ligands. So these numbers don't say whether a real film grows. No barrier in a layer has been checked against a measurement.", "Forty cases on layers were searched again, from another seed and with twice the effort. In r²SCAN+rVV10, 76 bound states moved by 0.06 eV on average (5% of the binding), and three were lower by 0.2 to 0.9 eV. 126 reactions' tops moved by 0.15 eV (13% of their mean distance from the gas's level): 12 were lower by 0.2 to 1.3 eV, and 14 higher by 0.2 to 1.0. So the fastest rate at 250 °C moved over a hundredfold on 17 of 75 faces. Both searches share their potentials and their rules for sites, and can miss the same path.", "Outside the rates, energies are electronic ones, extrapolated to no smearing, with no zero-point, thermal or entropy terms and no spin–orbit coupling. They hold for this slab and coverage, and the slab's size wasn't varied for this case.", "These are calculated steps on ideal slabs, and no forecast of whether or where a film grows, even where the methods agree. A rule that we built on such steps called 22 of 50 published cases of selective deposition rightly (44%), where always saying “no selectivity” gets 25."], "on_the_full_layer": {"the_layer_alone": {"room_above_the_roomiest_site_Å": 3.0, "work_function_eV": 3.21, "dipole_e_Å": 1.26}, "binding": {"value": {"quantity": "adsorption energy of the whole precursor, which is negative where it binds", "eV": {"r²SCAN+rVV10": -0.5, "optB88-vdW": -0.66, "rev-vdW-DF2": -0.39}, "agreement": "The slab's 3 methods with dispersion agree on the sign, and span 0.27 eV, or 54% of r²SCAN+rVV10's value."}, "held_by": "no bond or hydrogen bond, going by distances", "shortest_distances_Å": {"its O to an inhibitor's H": 2.49}, "height_of_its_Ru_above_the_undisturbed_layer's_highest_heavy_atom_Å": 0.8, "bader_charge_of_the_bound_molecule_e": -0.02}, "reactions": [{"sort": "scission of its Ru–CO bond", "equation": "Ru(tmm)(CO)₃ → Ru(tmm)(CO)₂* + CO*"}, {"sort": "an attack at a lone pair of the inhibitor's S", "equation": "[C₄H₉S]* + Ru(tmm)(CO)₃ → [C₄H₉S]Ru(tmm)(CO)₂* + CO", "outcome": "DFT converged a saddle, which in the learned potential leads from the whole precursor to the products. On the way in between the inhibitors, the potential found no hump that lay above both its own top of the reaction and a level 1.1 eV under the gas.", "values": [{"quantity": "energy of the saddle, from the layer and the gas apart", "eV": {"r²SCAN+rVV10": 2.15, "optB88-vdW": 1.55, "rev-vdW-DF2": 2.05}, "agreement": "The slab's 3 methods with dispersion agree on the sign, and span 0.60 eV, or 28% of r²SCAN+rVV10's value."}, {"quantity": "barrier, from the bound precursor to the saddle", "eV": {"r²SCAN+rVV10": 2.64, "optB88-vdW": 2.21, "rev-vdW-DF2": 2.44}, "agreement": "The slab's 3 methods with dispersion span 0.43 eV, or 16% of r²SCAN+rVV10's value."}, {"quantity": "reaction energy with all the products on the surface, from the layer and the gas apart", "eV": {"r²SCAN+rVV10": 1.81, "optB88-vdW": 1.18, "rev-vdW-DF2": 1.69}, "agreement": "The slab's 3 methods with dispersion agree on the sign, and span 0.63 eV, or 35% of r²SCAN+rVV10's value."}, {"quantity": "reaction energy with its last product in the gas, from the layer and the gas apart", "eV": {"r²SCAN+rVV10": 1.81, "optB88-vdW": 1.26, "rev-vdW-DF2": 1.67}, "agreement": "The slab's 3 methods with dispersion agree on the sign, and span 0.55 eV, or 30% of r²SCAN+rVV10's value."}], "states": [{"state": "the reaction's top", "energy_eV": 2.15, "lengths_Å": {"Ru142–S101": 3.15, "Ru142–C153": 3.01}, "height_of_its_Ru_above_the_undisturbed_layer's_highest_heavy_atom_Å": -0.9, "bonded_neighbours_Å": {"S101": "C100 1.82, Si79 2.30", "Ru142": "C157 1.86, C155 1.89, C144 2.07, C146 2.13, C145 2.26, C143 2.30", "C153": "O154 1.13"}, "bader_charges_e": {"S101": -0.57, "Ru142": 0.83, "C153": 1.14}, "work_function_eV": 3.82, "dipole_e_Å": 0.87}, {"state": "the products on the surface", "energy_eV": 1.81, "lengths_Å": {"Ru142–S101": 2.54, "Ru142–C153": 4.0}, "height_of_its_Ru_above_the_undisturbed_layer's_highest_heavy_atom_Å": -1.7, "bonded_neighbours_Å": {"S101": "C100 1.83, Si79 2.46, Ru142 2.54", "Ru142": "C157 1.87, C155 1.87, C144 2.07, C146 2.19, C145 2.26, C143 2.27, S101 2.54", "C153": "O154 1.13"}, "bader_charges_e": {"S101": -0.46, "Ru142": 0.85, "C153": 1.18}, "work_function_eV": 4.17, "dipole_e_Å": 0.66}, {"state": "the surface without what leaves", "energy_eV": 1.81, "lengths_Å": {"Ru142–S101": 2.52}, "height_of_its_Ru_above_the_undisturbed_layer's_highest_heavy_atom_Å": -1.7, "bonded_neighbours_Å": {"S101": "C100 1.83, Si79 2.44, Ru142 2.52", "Ru142": "C155 1.87, C157 1.87, C144 2.07, C146 2.19, C143 2.25, C145 2.26, S101 2.52"}, "bader_charges_e": {"S101": -0.48, "Ru142": 0.86}, "work_function_eV": 4.08, "dipole_e_Å": 0.72}], "positions_Å": {"the reaction's top": "Si79 -3.76 8.79 13.79; C100 -4.11 10.78 16.34; S101 -3.56 9.07 16.06; Ru142 -2.48 8.80 19.00; C143 -3.17 7.22 20.53; C144 -3.00 8.55 20.99; C145 -3.93 9.54 20.57; C146 -1.63 8.99 20.95; H147 -2.39 6.50 20.76; H148 -4.16 6.82 20.38; H149 -3.76 10.57 20.86; H150 -4.97 9.26 20.41; H151 -1.40 10.02 21.23; H152 -0.84 8.27 21.16; C153 -5.06 7.53 18.12; O154 -6.08 7.94 18.40; C155 -1.10 7.82 18.16; O156 -0.21 7.23 17.73; C157 -1.92 10.51 18.55; O158 -1.53 11.60 18.50"}}], "rates": {"celsius": [150, 250, 350], "gas_pressure_Pa": 10, "log10_collisions_with_a_site_per_second": [4.2, 4.2, 4.1], "the_whole_molecule": {"vibrations": "estimated", "entropy_of_adsorption_J_per_mol_K_at_250_C_and_1_bar": -184, "desorption": {"log10_rate_constant_per_second": {"r²SCAN+rVV10": ["at once", "at once", "at once"], "rev-vdW-DF2": ["at once", "at once", "at once"], "optB88-vdW": [11.0, 12.3, "at once"]}}, "log10_share_of_sites_taken_if_it_did_not_react": {"r²SCAN+rVV10": [-8.7, -9.7, -10.3], "rev-vdW-DF2": [-10.0, -10.7, -11.2], "optB88-vdW": [-6.8, -8.1, -9.0], "spread": [3.2, 2.6, 2.2]}}, "reactions": [{"equation": "Ru(tmm)(CO)₃ → Ru(tmm)(CO)₂* + CO*"}, {"equation": "[C₄H₉S]* + Ru(tmm)(CO)₃ → [C₄H₉S]Ru(tmm)(CO)₂* + CO, where the inhibitor's group is in square brackets", "vibrations": "estimated", "over_its_transition_state_from_the_bound_molecule": {"log10_prefactor_per_second_at_250_C": 12.1, "arrhenius_activation_energy_eV_at_250_C": {"r²SCAN+rVV10": 2.6, "rev-vdW-DF2": 2.4, "optB88-vdW": 2.17}, "log10_rate_constant_per_second": {"r²SCAN+rVV10": [-18.8, -12.9, -8.9], "rev-vdW-DF2": [-16.5, -11.0, -7.3], "optB88-vdW": [-13.7, -8.8, -5.4], "spread": [5.1, 4.1, 3.5]}}, "log10_reverse_rate_constant_per_second": {"r²SCAN+rVV10": [9.5, 10.2, 10.7], "rev-vdW-DF2": [9.2, 10.0, 10.5], "optB88-vdW": [9.0, 9.8, 10.4], "spread": [0.5, 0.4, 0.3]}, "log10_chance_that_a_colliding_molecule_reacts_before_it_leaves": {"r²SCAN+rVV10": [-31.8, -26.8, -23.4], "rev-vdW-DF2": [-30.7, -25.9, -22.6], "optB88-vdW": [-24.8, -21.1, -18.6], "spread": [7.0, 5.7, 4.8]}, "log10_rate_per_site_per_second_if_it_were_the_only_reaction": {"r²SCAN+rVV10": [-27.6, -22.6, -19.2], "rev-vdW-DF2": [-26.4, -21.7, -18.4], "optB88-vdW": [-20.5, -16.9, -14.4], "spread": [7.1, 5.7, 4.8]}}]}}, "on_the_layer_with_one_molecule_missing": {"the_layer_alone": {"room_above_the_roomiest_site_Å": 3.1, "work_function_eV": 3.53, "dipole_e_Å": 1.06}, "binding": {"value": {"quantity": "adsorption energy of the whole precursor, which is negative where it binds", "eV": {"r²SCAN+rVV10": -0.66, "optB88-vdW": -0.86, "rev-vdW-DF2": -0.58}, "agreement": "The slab's 3 methods with dispersion agree on the sign, and span 0.28 eV, or 42% of r²SCAN+rVV10's value."}, "held_by": "no bond or hydrogen bond, going by distances", "shortest_distances_Å": {"its O to an inhibitor's H": 2.53}, "height_of_its_Ru_above_the_undisturbed_layer's_highest_heavy_atom_Å": -0.3, "bader_charge_of_the_bound_molecule_e": -0.03}, "reactions": [{"sort": "scission of its Ru–CO bond", "equation": "Ru(tmm)(CO)₃ → Ru(tmm)(CO)₂* + CO*"}, {"sort": "an attack at a lone pair of the inhibitor's S", "equation": "[C₄H₉S]* + Ru(tmm)(CO)₃ → [C₄H₉S]Ru(tmm)(CO)₂* + CO", "outcome": "DFT converged a saddle. On the way in between the inhibitors, the potential found no hump that lay above both its own top of the reaction and a level 1.1 eV under the gas.", "doubts": ["Some of these results are doubtful; see the notes after them."], "values": [{"quantity": "energy of the saddle, from the layer and the gas apart", "eV": {"r²SCAN+rVV10": 0.56, "optB88-vdW": 0.58, "rev-vdW-DF2": 0.81}, "agreement": "The slab's 3 methods with dispersion agree on the sign, and span 0.25 eV, or 45% of r²SCAN+rVV10's value."}, {"quantity": "barrier, from the bound precursor to the saddle", "eV": {"r²SCAN+rVV10": 1.21, "optB88-vdW": 1.44, "rev-vdW-DF2": 1.39}, "agreement": "The slab's 3 methods with dispersion span 0.23 eV, or 19% of r²SCAN+rVV10's value."}, {"quantity": "reaction energy with all the products on the surface, from the layer and the gas apart", "eV": {"r²SCAN+rVV10": 0.29, "optB88-vdW": 0.29, "rev-vdW-DF2": 0.54}, "agreement": "The slab's 3 methods with dispersion agree on the sign, and span 0.25 eV, or 86% of r²SCAN+rVV10's value."}, {"quantity": "reaction energy with its last product in the gas, from the layer and the gas apart", "eV": {"r²SCAN+rVV10": 0.85, "optB88-vdW": 0.56, "rev-vdW-DF2": 0.89}, "agreement": "The slab's 3 methods with dispersion agree on the sign, and span 0.33 eV, or 39% of r²SCAN+rVV10's value."}], "states": [{"state": "the reaction's top", "energy_eV": 0.56, "lengths_Å": {"Ru127–S101": 3.74, "Ru127–C138": 2.92}, "height_of_its_Ru_above_the_undisturbed_layer's_highest_heavy_atom_Å": -2.5, "bonded_neighbours_Å": {"S101": "C100 1.82, Si79 2.16, Co65 2.29", "Ru127": "C142 1.86, C140 1.88, C129 2.06, C131 2.14, C130 2.21, C128 2.29", "C138": "O139 1.30, Co70 1.83, Si81 1.98, Si78 2.32"}, "bader_charges_e": {"S101": -0.63, "Ru127": 0.81, "C138": -0.07}, "work_function_eV": 3.95, "dipole_e_Å": 0.79}, {"state": "the products on the surface", "energy_eV": 0.29, "lengths_Å": {"Ru127–S101": 2.66, "Ru127–C138": 3.53}, "height_of_its_Ru_above_the_undisturbed_layer's_highest_heavy_atom_Å": -2.3, "bonded_neighbours_Å": {"S101": "C100 1.84, Si79 2.23, Co65 2.48, Ru127 2.66", "Ru127": "C142 1.87, C140 1.88, C129 2.06, C131 2.16, C130 2.21, C128 2.28, S101 2.66", "C138": "O139 1.28, Co70 1.79, Si81 1.90, Si78 2.26"}, "bader_charges_e": {"S101": -0.63, "Ru127": 0.82, "C138": -0.05}, "work_function_eV": 3.92, "dipole_e_Å": 0.8}, {"state": "the surface without what leaves", "energy_eV": 0.85, "lengths_Å": {"Ru127–S101": 2.55}, "height_of_its_Ru_above_the_undisturbed_layer's_highest_heavy_atom_Å": -2.5, "bonded_neighbours_Å": {"S101": "C100 1.84, Si79 2.21, Co65 2.50, Ru127 2.55", "Ru127": "C142 1.88, C140 1.88, C129 2.07, C131 2.17, C130 2.23, C128 2.27, S101 2.55"}, "bader_charges_e": {"S101": -0.64, "Ru127": 0.83}, "work_function_eV": 3.93, "dipole_e_Å": 0.81}], "positions_Å": {"the reaction's top": "Co65 -1.85 9.76 13.08; Co70 -3.79 6.55 12.84; Si78 -5.60 5.30 13.54; Si79 -3.85 8.68 13.45; Si81 -1.89 5.47 13.75; C100 -3.31 10.34 16.20; S101 -2.55 9.06 15.14; Ru127 -2.41 5.95 17.22; C128 -1.39 7.84 18.02; C129 -0.73 6.61 18.22; C130 -0.20 5.94 17.07; C131 -1.44 5.73 19.12; H132 -1.90 8.30 18.86; H133 -1.05 8.51 17.24; H134 0.25 4.96 17.19; H135 0.12 6.52 16.22; H136 -1.05 4.73 19.28; H137 -1.97 6.16 19.95; C138 -3.63 5.95 14.56; O139 -4.64 5.34 15.10; C140 -4.13 6.28 17.93; O141 -5.09 6.44 18.54; C142 -2.65 4.12 17.04; O143 -2.72 2.98 17.16"}, "notes_on_the_results": {"doubts": ["Its saddle wasn't followed down to the reactants and the products."]}}], "rates": {"celsius": [150, 250, 350], "gas_pressure_Pa": 10, "log10_collisions_with_a_site_per_second": [4.2, 4.2, 4.1], "the_whole_molecule": {"vibrations": "estimated", "entropy_of_adsorption_J_per_mol_K_at_250_C_and_1_bar": -184, "desorption": {"log10_prefactor_per_second_at_250_C": 17.6, "arrhenius_activation_energy_eV_at_250_C": {"r²SCAN+rVV10": 0.54, "optB88-vdW": 0.75}, "log10_rate_constant_per_second": {"r²SCAN+rVV10": [11.1, 12.3, "at once"], "rev-vdW-DF2": [11.9, "at once", "at once"], "optB88-vdW": [8.6, 10.4, 11.5], "spread": [3.3, null, null]}}, "log10_share_of_sites_taken_if_it_did_not_react": {"r²SCAN+rVV10": [-6.8, -8.2, -9.0], "rev-vdW-DF2": [-7.7, -8.9, -9.6], "optB88-vdW": [-4.4, -6.2, -7.4], "spread": [3.3, 2.7, 2.2]}}, "reactions": [{"equation": "Ru(tmm)(CO)₃ → Ru(tmm)(CO)₂* + CO*"}, {"equation": "[C₄H₉S]* + Ru(tmm)(CO)₃ → [C₄H₉S]Ru(tmm)(CO)₂* + CO, where the inhibitor's group is in square brackets", "vibrations": "estimated", "over_its_transition_state_from_the_bound_molecule": {"log10_prefactor_per_second_at_250_C": 11.1, "arrhenius_activation_energy_eV_at_250_C": {"r²SCAN+rVV10": 1.17, "rev-vdW-DF2": 1.35, "optB88-vdW": 1.4}, "log10_rate_constant_per_second": {"r²SCAN+rVV10": [-2.9, -0.2, 1.6], "rev-vdW-DF2": [-5.0, -1.9, 0.1], "optB88-vdW": [-5.6, -2.4, -0.2], "spread": [2.7, 2.2, 1.8]}}, "log10_reverse_rate_constant_per_second": {"r²SCAN+rVV10": [10.1, 10.7, 11.0], "rev-vdW-DF2": [10.1, 10.6, 11.0], "optB88-vdW": [9.9, 10.5, 10.9], "spread": [0.2, 0.2, 0.1]}, "desorption_of_its_by_product": {"log10_prefactor_per_second_at_250_C": 16.6, "arrhenius_activation_energy_eV_at_250_C": {"r²SCAN+rVV10": 0.45}, "log10_rate_constant_per_second": {"r²SCAN+rVV10": [11.2, 12.2, 12.9], "rev-vdW-DF2": ["at once", "at once", "at once"], "optB88-vdW": ["at once", "at once", "at once"]}}, "log10_chance_that_a_colliding_molecule_reacts_before_it_leaves": {"r²SCAN+rVV10": [-14.0, -12.5, -11.5], "rev-vdW-DF2": [-17.0, -15.0, -13.6], "optB88-vdW": [-14.2, -12.8, -11.7], "spread": [3.0, 2.5, 2.1]}, "log10_rate_per_site_per_second_if_it_were_the_only_reaction": {"r²SCAN+rVV10": [-9.7, -8.4, -7.4], "rev-vdW-DF2": [-12.7, -10.8, -9.5], "optB88-vdW": [-10.0, -8.6, -7.6], "spread": [3.0, 2.4, 2.1]}}]}}, "run_times": ["annealing of the layer with the learned potential PET-MAD and D3(BJ), 2 runs (126 to 141 atoms): 300 to 588 s each on 16 vCPUs (AMD EPYC, Intel Xeon).", "search for the precursor's poses on the layer with the learned potential PET-MAD and D3(BJ), 2 runs (143 to 158 atoms): 653 to 710 s each on 16 vCPUs (Intel Xeon).", "search for the precursor's reaction in the layer with the learned potential PET-MAD and D3(BJ), 4 runs (143 to 158 atoms): 2,645 to 3,055 s each on 16 vCPUs (Intel Xeon).", "r²SCAN+rVV10 relaxation of a molecule in the DFT code, with the learned potential PET-MAD choosing the steps, 2 runs (2 to 17 atoms): 14 to 42 s each on 8 vCPUs (AMD EPYC).", "r²SCAN+rVV10 single point of a molecule in the DFT code, with a search for lower electronic states, 2 runs (2 to 17 atoms): 18 to 45 s each on 8 vCPUs (AMD EPYC).", "r²SCAN+rVV10 relaxation, with the learned potential PET-MAD choosing the steps, 15 runs (126 to 158 atoms): 66 to 688 s each on 16 vCPUs (AMD EPYC, Intel Xeon).", "anneals by molecular dynamics, and relaxations with a learned potential, and not DFT, 6 runs (143 to 158 atoms): 141 to 166 s each on one shared H100.", "r²SCAN+rVV10 single point, with a search for lower electronic states, 16 runs (126 to 158 atoms): 545 to 1,940 s each on 16 vCPUs (AMD EPYC, Intel Xeon).", "r²SCAN+rVV10 held relaxation, with the learned potential PET-MAD choosing the steps, 4 runs (143 to 158 atoms): 227 to 385 s each on 16 vCPUs (AMD EPYC, Intel Xeon).", "r²SCAN+rVV10 search for a saddle in the DFT code, with the learned potential PET-MAD choosing the steps, 4 runs (143 to 158 atoms): 229 to 3,050 s each on 16 vCPUs (AMD EPYC, Intel Xeon).", "rev-vdW-DF2 single point, with a search for lower electronic states, 16 runs (126 to 158 atoms): 260 to 1,386 s each on 16 vCPUs (AMD EPYC, Intel Xeon).", "optB88-vdW single point, with a search for lower electronic states, 16 runs (126 to 158 atoms): 293 to 944 s each on 16 vCPUs (AMD EPYC, Intel Xeon).", "rev-vdW-DF2 single point of a molecule in the DFT code, with a search for lower electronic states, 2 runs (2 to 17 atoms): 12 to 36 s each on 8 vCPUs (AMD EPYC).", "optB88-vdW single point of a molecule in the DFT code, with a search for lower electronic states, 2 runs (2 to 17 atoms): 10 to 38 s each on 8 vCPUs (AMD EPYC)."]}